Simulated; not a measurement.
{"formula": "PdAu6Sn", "space_group": "Amm2", "property": "Mössbauer parameters", "of": {"nucleus": "197Au"}, "method": {"name": "r²SCAN", "program": "dft", "known_error": "Those of linear gold(I) were 11 to 38% too small, and those of square-planar gold(III) up to 1.9 mm/s off, most of all where the measured one is near zero."}, "notes": ["Spin–orbit coupling is left out, which can move the gradients at and beside Au and Sn. In our tests it moved some heavy elements' by next to nothing, and Bi's in Bi₂Se₃ by over half."], "caution": "Some of these results are doubtful; see the notes after them.", "values": {"sites": {"Au1": {"isomer_shift_mm_per_s": null, "quadrupole_splitting_mm_per_s": 0.16, "Vzz_1e21_V_per_m2": 1.52, "asymmetry": 0.02, "Vzz_axis": "along a"}, "Au2": {"isomer_shift_mm_per_s": null, "quadrupole_splitting_mm_per_s": 0.66, "Vzz_1e21_V_per_m2": 6.1, "asymmetry": 0.36, "Vzz_axis": "along a"}, "Au3": {"isomer_shift_mm_per_s": null, "quadrupole_splitting_mm_per_s": -1.1, "Vzz_1e21_V_per_m2": -9.43, "asymmetry": 0.77, "Vzz_axis": "at 32° to its shortest bond (to Au)"}, "Au4": {"isomer_shift_mm_per_s": null, "quadrupole_splitting_mm_per_s": 0.56, "Vzz_1e21_V_per_m2": 4.95, "asymmetry": 0.63, "Vzz_axis": "along a"}}}, "structure": {"cell": {"a": 4.906, "b": 5.696, "c": 10.159}, "sites": [["Pd", "2a", 0, 0, 0], ["Au", "2b", 0.5, 0, 0.1628], ["Au", "2b", 0.5, 0, 0.6667], ["Au", "4d", 0, 0.2498, 0.2495], ["Au", "4e", 0.5, 0.2465, 0.915], ["Sn", "2a", 0, 0, 0.4988]], "relaxed_in": "r²SCAN", "starting_structure": "a calculated one from the Alexandria database"}, "ground_state": {"method": "r²SCAN", "program": "dft", "energy_above_hull_meV_per_atom": 53, "magnetic_order": "none"}, "notes_on_the_results": {"notes": ["The parameters are for atoms at rest. Velocities are for the γ ray of 77.3 keV. The splitting has the sign of eQVzz, for the ground level's tabulated quadrupole moment Q of +547 mb (Stone, IAEA, INDC(NDS)-0833, 2021). A site's number counts its element's sites in the structure's order.", "At Au1 the isomer shift comes out as −1.04 mm/s.", "At Au1, a coarser mesh of k-points changes the quadrupole splitting by 0.02 mm/s.", "At Au2 the isomer shift comes out as −0.27 mm/s.", "At Au3 the isomer shift comes out as −0.10 mm/s.", "At Au4 the isomer shift comes out as −0.23 mm/s.", "By Löwdin's projections in the DFT code, Au2's d orbitals hold 9.75 electrons, and dxy + dx²−y² − (dxz + dyz)/2 − dz² is +0.01, with z along the axis of Vzz; Au3's d orbitals hold 9.74 electrons, and dxy + dx²−y² − (dxz + dyz)/2 − dz² is −0.02, with z along the axis of Vzz; Au4's d orbitals hold 9.75 electrons, and dxy + dx²−y² − (dxz + dyz)/2 − dz² is +0.01, with z along the axis of Vzz. These counts move charge from anions to cations, so they compare only between sites with like neighbours, and to about 0.03 electron. A positive imbalance makes Vzz more positive, but uneven p orbitals, which aren't counted, often outweigh it.", "The isomer shift is against a source in Pt, from the density at the nucleus by a straight line that is fitted to the measured shifts of 12 sites. It misses those by nearly a fifth of their range, so the shift isn't given as a value."]}, "run_times": {"this_property": ["r²SCAN single point with electric field gradients (8 atoms, 2,880 k-points): 3.0 min on 4 vCPUs (Intel Xeon).", "r²SCAN single point with electric field gradients on a coarser k-mesh as a check (8 atoms, 1,344 k-points): 2.1 min on 4 vCPUs (Intel Xeon).", "r²SCAN single point (8 atoms, 640 k-points): 57 s on 4 vCPUs (AMD EPYC).", "Together these used 24 vCPU-minutes."]}}